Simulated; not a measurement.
{"formula": "C20H12FeN8Pd", "space_group": "P-1", "property": "surface energy and band edges", "of": {"face": "(0 0 1)", "terminations": ["C2N2, with FePd at 0.25 Å beneath it as cut", "2 H, with N at 0.34 Å beneath it as cut"]}, "method": {"name": "r²SCAN+rVV10 on a slab, with HSE06 for the band edges that are marked so", "program": "dft", "known_error": "In our tests on ten faces, ionisation energies were on average 0.4 eV off in HSE06 and 0.8 in r²SCAN, and up to 1.1 and 1.7 too low (MgO), and seven faces' affinities 0.3 and 0.4 eV off on average, and up to 0.9 and 1.2; the surface energy is untested."}, "notes": ["The slab has no spin, so any moment that Fe would take up at the face is left out.", "Layers, chains or molecules can stay where the learned potential left them, with forces under the limit, so the outer atoms' moves are unsure.", "The cut breaks 2.0 Fe–N (1.96 Å) bonds per nm², for the two new faces together.", "The slab's two sides differ, so its energy and stress are their means, and any pair of numbers is in the order of the terminations.", "The slab is bare and stoichiometric. A learned potential (PET-OMat) chose its cut and starting positions, from which r²SCAN+rVV10 relaxed it, with its middle held. A reconstruction may have been missed.", "The remaining notes are on the crystal's structure and ground state.", "The gap in r²SCAN+rVV10 is typically 20 to 30% too narrow, by our tests."], "caution": "Some of these results are doubtful; see the notes after them.", "values": {"mean_surface_energy_J_per_m2": 0.36, "ionisation_energy_eV": [5.69, 5.0], "electron_affinity_eV": [4.02, 3.33], "ionisation_energy_hse06_eV": [6.52, 5.78], "electron_affinity_hse06_eV": [3.64, 2.9], "mean_tensile_surface_stress_averaged_over_directions_N_per_m": 0.1, "outer_atoms_move_out_from_slab_middle_A": [{"N": -0.04, "C": 0.03}, {"H": 0.01}]}, "structure": {"cell": {"a": 7.04, "b": 7.081, "c": 9.925, "alpha": 72.32, "beta": 74.01, "gamma": 89.84}, "sites": [["Fe", "1a", 0, 0, 0], ["Pd", "1e", 0.5, 0.5, 0], ["C", "2i", 0.0746, 0.6148, 0.7114], ["C", "2i", 0.0611, 0.2381, 0.4896], ["C", "2i", 0.086, 0.3198, 0.3375], ["C", "2i", 0.1284, 0.7802, 0.4085], ["C", "2i", 0.1398, 0.8604, 0.258], ["C", "2i", 0.2171, 0.172, 0.5513], ["C", "2i", 0.2635, 0.6322, 0.6097], ["C", "2i", 0.2926, 0.7155, 0.4601], ["C", "2i", 0.3072, 0.7011, 0.9725], ["C", "2i", 0.3213, 0.3073, 0.9737], ["N", "2i", 0.0172, 0.0917, 0.7893], ["N", "2i", 0.1892, 0.8155, 0.9712], ["N", "2i", 0.1995, 0.1064, 0.6927], ["N", "2i", 0.2049, 0.1936, 0.9716], ["H", "2i", 0.0568, 0.5495, 0.8285], ["H", "2i", 0.232, 0.3323, 0.2598], ["H", "2i", 0.2808, 0.8824, 0.1738], ["H", "2i", 0.3655, 0.1752, 0.4794], ["H", "2i", 0.3865, 0.5778, 0.6524], ["H", "2i", 0.4381, 0.7327, 0.3809]], "relaxed_in": "r²SCAN+rVV10", "starting_structure": "a measured one from the Crystallography Open Database", "slab": {"atoms": 126, "thickness_A": 27.2, "surface_cell": {"a": 7.04, "b": 7.08, "gamma": 89.8}}}, "ground_state": {"method": "r²SCAN+rVV10", "program": "dft", "energy_above_hull_meV_per_atom": 264, "magnetic_order": "none"}, "notes_on_the_results": {"notes": ["The band edges in HSE06 rest on its gap for the crystal, of 2.88 eV. If this gap lies between the filled and the empty d levels of Fe, HSE06 may overstate it, since in pyrite it sets such levels over 1 eV farther apart than GW does (Zhang and Jiang, 2021, Front. Chem. 9, 747972)."]}, "run_times": {"this_property": ["The learned potential PET-OMat, first guess at the structure, which DFT may not use (42 atoms): 17 s on 4 vCPUs (AMD EPYC).", "The learned potential PET-OMat, screening and relaxations of candidate slabs, 4 runs: from 7.0 min (at most 128 atoms, 1 face) to 11 min (at most 128 atoms, 13 faces) on 16 vCPUs, summing to 35 min.", "r²SCAN+rVV10 single point, 13 runs: from 8 s (42 atoms, 3×3×3 k-mesh) to 79 s (210 atoms, 9 k-points, cell with vacuum) on 16 vCPUs (AMD EPYC), summing to 7.0 min.", "r²SCAN+rVV10 relaxation in a fixed cell, 6 runs (cell with vacuum): from 42 s (84 atoms, 9 k-points, 7 steps) to 3.3 min (126 atoms, 4 k-points, 22 steps) on 16 vCPUs (AMD EPYC), summing to 13 min.", "r²SCAN+rVV10 single point with band energies, 5 runs: from 8 s (42 atoms, 18 k-points, bands at 1 k-point) to 2.4 min (210 atoms, 9 k-points, bands at 14 k-points, cell with vacuum) on 16 vCPUs (AMD EPYC), summing to 6.0 min.", "HSE06 single point with band energies (42 atoms, 30 k-points, bands at 3 k-points): 41 s on 32 vCPUs (AMD EPYC).", "HSE06 single point, 3 runs (4 k-points, cell with vacuum): from 50 s (84 atoms) to 3.6 min (126 atoms) on 16 vCPUs (AMD EPYC), summing to 6.9 min.", "Together these used 19 vCPU-hours.", "These runs were for 3 cuts of its faces together."]}}